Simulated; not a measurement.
{"formula": "CeAg2In", "space_group": "Fm-3m", "property": "relaxed structure and formation energy", "method": {"name": "r²SCAN", "program": "dft", "known_error": "On alloys and other crystals with few anions or none in our tests, it missed measured formation enthalpies by 0.05 eV per atom and volumes by 1.5% on average. Its competing phases and elements may have used any of our builds."}, "notes": ["A learned potential took the relaxation's first steps, and DFT finished it. No distortion of lower symmetry was looked for, except any that an order of spins or orbitals brings, so the crystal may be unstable against one.", "In our tests the cohesive energies of 22 transition metals missed by 0.4 eV per atom on average, and a compound carries its elements' errors in proportion.", "The states at the Fermi level are averaged over about 0.1 eV.", "The formation energy is relative to fcc Ce, fcc Ag and tetragonal In.", "Our list of phases has no other structure of this formula, so none was compared.", "r²SCAN leaves the 4f electron of trivalent Ce at the Fermi level, which can make an insulator a metal. A partly filled 4f shell has several states in r²SCAN, and a calculation can end in one that is up to 0.1 eV per atom above the lowest.", "r²SCAN can give a metal moments that are too large, or that the real one lacks, and can choose the wrong order.", "The moment on Ce is the spin alone, without the orbital moment, which opposes the spin and is usually larger."], "caution": "Some of these results are doubtful; see the notes after them.", "structure": {"cell": {"a": 7.136}, "sites": [["Ce", "4a", 0, 0, 0], ["Ag", "8c", 0.25, 0.25, 0.25], ["In", "4b", 0.5, 0.5, 0.5]], "relaxed_in": "r²SCAN", "before_relaxation": {"source": "a measured one from the Crystallography Open Database", "space_group": "Fm-3m", "cell": {"a": 7.108}, "sites": [["Ce", "4a", 0, 0, 0], ["Ag", "8c", 0.25, 0.25, 0.25], ["In", "4b", 0.5, 0.5, 0.5]]}}, "values": {"formation_energy_eV_per_atom": -0.357, "energy_above_hull_meV_per_atom": 8, "cohesive_energy_eV_per_atom": 3.39, "band_gap_eV": 0.0, "states_at_fermi_level_per_eV_per_atom": 0.43, "unenhanced_sommerfeld_coefficient_mJ_per_K2_per_mol_of_atoms": 1.02, "density_g_per_cm3": 8.6, "volume_Å3_per_atom": 22.71, "magnetic_order": "antiferromagnetic", "kind_of_order_is_decided_in_this_method": false, "net_moment_μB_per_formula_unit": 0.0, "dimensions_of_bonding": 3, "is_polar": false, "nearest_neighbours_Å": {"Ag–In": 3.09, "Ce–Ag": 3.09}, "neighbours": {"Ce": "8 Ag at 3.09 Å and 6 In at 3.57 Å", "Ag": "4 Ce at 3.09 Å, 4 In at 3.09 Å and 6 Ag at 3.57 Å", "In": "8 Ag at 3.09 Å and 6 Ce at 3.57 Å"}, "lowest_mixture_of_other_formulas": [{"formula": "CeAg4In", "space_group": "F-43m", "share_of_atoms": 0.5, "formation_energy_eV_per_atom": -0.253, "structure_is_from": "Alexandria"}, {"formula": "CeAgIn", "space_group": "Imm2", "share_of_atoms": 0.5, "formation_energy_eV_per_atom": -0.477, "structure_is_by_analogy": true}], "energy_above_that_mixture_meV_per_atom": 8}, "measured": ["Measured at an unlisted temperature: a = 7.108 Å (Journal of Magnetism and Magnetic Materials 63, 104, 1987; COD 1509773). The relaxed volume is 1.2% larger.", "The measured magnetic order is antiferromagnetic, in a type-I pattern on the face-centred cubic cerium lattice, by neutron diffraction, at low temperature (Galera et al., Journal of Physics F: Metal Physics, 1982).", "The measured Néel temperature is 2.5 K, by neutron diffraction (Galera et al., Journal of Physics F: Metal Physics, 1982).", "A real order can be non-collinear, or repeat over a longer distance than any of the few arrangements that are calculated.", "Measured: volume 22.45 Å³/atom (diffraction)."], "notes_on_the_results": {"notes": ["The hull is built from a list of measured and predicted phases of these elements, in the same method. Most of those were relaxed by a learned potential and then loosely by DFT, which in a few left the potential's cell as it was. Where a further search of such a phase's structure and magnetic order ended lower and lowers the hull, that result counts.", "The relaxed crystal is itself among the listed phases, one from the Materials Project, and the Materials Project or the COD lists a sample in its space group.", "The magnetic order is undecided, since the states that were compared may fill their orbitals differently."]}, "run_times": {"relaxation_and_ground_state": ["r²SCAN single point, 5 runs: from 8 s (4 atoms, 8×8×8 k-mesh, light settings) to 45 s (8 atoms, 256 k-points, spin-polarised, light settings) on 4 vCPUs, summing to 2.2 min.", "r²SCAN single point, 2 runs (spin-polarised): 37 s (16 atoms, 128 k-points, light settings) and 52 s (8 atoms, 1,372 k-points) on 16 vCPUs (AMD EPYC).", "r²SCAN relaxation (4 atoms, 432 k-points, spin-polarised, 5 steps): 47 s on 4 vCPUs (AMD EPYC).", "r²SCAN relaxation, 2 runs (4 atoms, spin-polarised): 33 s (13×13×13 k-mesh, 4 steps) and 55 s (14×14×14 k-mesh, 5 steps) on 16 vCPUs (AMD EPYC).", "r²SCAN single point with band energies (8 atoms, 1,372 k-points, bands at 138 k-points, spin-polarised): 59 s on 16 vCPUs (AMD EPYC).", "Together these used 75 vCPU-minutes."]}}